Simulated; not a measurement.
{"series": "Crystals of Ta with 4 ligands bound by 1 N, 1 ligand bound by 2 N", "what_changes": "the ligands, or the crystal's form", "about": "These values are gathered from the members' own records, and the series may have further members that aren't given here. A pair of members is compared in the methods that have both. The methods disagree on it if two put it in opposite orders, each by more than any stated margin, and it's otherwise too close to tell if one is within that margin. Signs are counted likewise. A percentage is null where the mean size is within the margin. Agreement between methods doesn't show that they're right.", "quantities": [{"quantity": "the static energy of sublimation, in kJ/mol", "methods_and_checks": ["Plane-wave PAW DFT in VASP 6.6.1, at 520 eV, without spin–orbit coupling. rev-vdW-DF2 relaxed the crystal, with its cell and in its starting symmetry unless a mode at Γ proved clearly unstable, and the free molecule. r²SCAN-D4, r²SCAN+rVV10 and, in all but the dearest crystals, PBE0-D4 are single points on those structures. The compound is taken to stay this crystal and to evaporate whole: melting, other crystal forms, the loss of a ligand and decomposition weren't calculated, so a value doesn't show that it can be sublimed. In a check against measurements, rev-vdW-DF2 met our marks for enthalpies and temperatures, but missed our mark for changes between like compounds. They're mostly halides, carbonyls, cyclopentadienyls and β-diketonates, with no amide or alkoxide. Some vibrations, single points and gases' shapes were redone after its first scores. On 69 measured crystals the enthalpy's mean error was 13% in rev-vdW-DF2, 13% in r²SCAN-D4, 19% in r²SCAN+rVV10 and 11% in PBE0-D4, with biases of +8%, +3%, +17% and +3%. Part of that is the measurements', as two of one compound differ by 13% on average, in the 39 that have several. In rev-vdW-DF2 the change between 92 like pairs was off by 14 kJ/mol (81% of its mean size), with the right sign in 40 of the 53 changes of 10 kJ/mol or more. On 29, the kelvins at which a measured pressure is reached were off by 8%, 12%, 8% and 12%, in that order of methods, and the pressures by a mean 1.0, 1.6, 1.0 and 1.7 powers of ten. For the 16 metal-organics, hypothetical packings included, log10 of the calculated pressure over the measured one averaged +1.2, +1.9, +0.1 and +2.4, and 9 M(acac)3's entropies of sublimation were 12 to 20% too high, which r²SCAN+rVV10's high enthalpies offset. Hypothetical packings were off by 24% in 25 enthalpies and 15% in 6 temperatures, in rev-vdW-DF2. The worst temperature, ZrBr4's, was off by -44%."], "members": [{"member": "Ta(iPr-famd)(NMe2)3(N3) (iPr-famd is CC(C)N=C[N-]C(C)C; NMe2 is C[N-]C; N3 is [N-]=[N+]=[N-]) in P2_12_12_1, COD 7029181", "rev-vdW-DF2": 127.6, "r²SCAN-D4": 113.8, "r²SCAN+rVV10": 134.5, "PBE0-D4": 105.8}, {"member": "Ta(C9H20N3)(NMe2)4 (C9H20N3 is CCN=C([N-]C(C)(C)C)N(C)C; NMe2 is C[N-]C) in P2_1/c, COD 4000926", "rev-vdW-DF2": 126.0, "r²SCAN-D4": 109.7, "r²SCAN+rVV10": 132.5, "PBE0-D4": 99.0}], "agreement": {"margin": 2.0, "all methods": {"on_each_member's_sign": {"agree": 2, "disagree": 0}, "on_each_pair's_order": {"agree": 0, "disagree": 0, "too_close_to_tell": 1}}, "r²SCAN-D4 against rev-vdW-DF2": {"on_each_member's_sign": {"agree": 2, "disagree": 0}, "on_each_pair's_order": {"agree": 0, "disagree": 0, "too_close_to_tell": 1}, "mean_difference": -15.0, "mean_absolute_difference_as_percent_of_the_mean_size": 11.9, "mean_absolute_difference_in_changes_between_members_as_percent_of_their_mean_size": null}, "r²SCAN+rVV10 against rev-vdW-DF2": {"on_each_member's_sign": {"agree": 2, "disagree": 0}, "on_each_pair's_order": {"agree": 0, "disagree": 0, "too_close_to_tell": 1}, "mean_difference": 6.7, "mean_absolute_difference_as_percent_of_the_mean_size": 5.3, "mean_absolute_difference_in_changes_between_members_as_percent_of_their_mean_size": null}, "PBE0-D4 against rev-vdW-DF2": {"on_each_member's_sign": {"agree": 2, "disagree": 0}, "on_each_pair's_order": {"agree": 0, "disagree": 0, "too_close_to_tell": 1}, "mean_difference": -24.4, "mean_absolute_difference_as_percent_of_the_mean_size": 19.2, "mean_absolute_difference_in_changes_between_members_as_percent_of_their_mean_size": null}}}]}